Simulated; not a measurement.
{"formula": "CaAl6(SO4)4(OH)12", "space_group": "R-3m", "property": "relaxed structure and formation energy", "method": {"name": "r²SCAN+rVV10", "program": "dft", "known_error": "On layered crystals in our tests, it missed measured formation enthalpies by 0.08 eV per atom and volumes by 1.9% on average. Its competing phases and elements may have used one too. Put on one zero, their energies agreed within 0.13 meV per atom in nine of ten, but about one magnetic run in fifty ended in another state."}, "notes": ["A learned potential took the relaxation's first steps, and DFT finished it. No distortion of lower symmetry was looked for, except any that an order of spins or orbitals brings, so the crystal may be unstable against one.", "The hull is built from a list of measured and predicted phases of these elements, in the same method. Most of those were relaxed by a learned potential and then loosely by DFT, which in a few left the potential's cell as it was.", "The formation energy leaves out zero-point energy, which matters with so much hydrogen.", "A label such as H1 counts that element's sites, in the structure's order.", "Our list of phases has no other structure of this formula, so none was compared.", "The gap in r²SCAN+rVV10 is typically 20 to 30% too narrow, by our tests."], "caution": "Some of these results are doubtful; see the notes after them.", "structure": {"cell": {"a": 6.962, "c": 32.873}, "sites": [["Ca", "3a", 0, 0, 0], ["Al", "18h", 0.1653, 0.8347, 0.5842], ["H", "18h", 0.1339, 0.8661, 0.7239], ["H", "18h", 0.1445, 0.8555, 0.2199], ["S", "6c", 0, 0, 0.1519], ["S", "6c", 0, 0, 0.3429], ["O", "6c", 0, 0, 0.1963], ["O", "6c", 0, 0, 0.2986], ["O", "18h", 0.116, 0.884, 0.1368], ["O", "18h", 0.1159, 0.8841, 0.6419], ["O", "18h", 0.1213, 0.8787, 0.9353], ["O", "18h", 0.1298, 0.8702, 0.4267]], "relaxed_in": "r²SCAN+rVV10", "before_relaxation": {"source": "a calculated one from the Materials Project", "space_group": "R-3m", "cell": {"a": 7.057, "c": 33.933}, "sites": [["Ca", "3a", 0, 0, 0], ["Al", "18h", 0.1652, 0.8348, 0.584], ["H", "18h", 0.1351, 0.8649, 0.7229], ["H", "18h", 0.1472, 0.8528, 0.2187], ["S", "6c", 0, 0, 0.1503], ["S", "6c", 0, 0, 0.3449], ["O", "6c", 0, 0, 0.1934], ["O", "6c", 0, 0, 0.3016], ["O", "18h", 0.1152, 0.8848, 0.1355], ["O", "18h", 0.1151, 0.8849, 0.6402], ["O", "18h", 0.1212, 0.8788, 0.9354], ["O", "18h", 0.1296, 0.8704, 0.4272]]}}, "values": {"formation_energy_eV_per_atom": -2.062, "energy_above_hull_meV_per_atom": 0, "cohesive_energy_eV_per_atom": 4.9, "band_gap_eV": 6.62, "density_g_per_cm3": 2.85, "volume_Å3_per_atom": 9.02, "magnetic_order": "none", "dimensions_of_bonding": 2, "is_polar": false, "nearest_neighbours_Å": {"H–O": 0.97, "S–O": 1.46, "Al–O": 1.85, "Ca–O": 2.58}, "neighbours": {"Ca": "12 O (6 at 2.58 and 6 at 2.75 Å) [CaO₁₂ icosahedron]", "Al": "6 O at 1.85 to 1.99 Å [AlO₆ octahedron, angles 84 to 94°]", "H1 and H2": "1 O at 0.97 Å, facing 1 O at 1.78 to 1.91 Å (O–H···O 161 to 170°)", "S1 and S2": "4 O at 1.46 to 1.48 Å", "O1 and O2": "1 S at 1.46 Å", "O3": "1 S at 1.48 Å and 1 Al at 1.89 Å (S–O–Al 129°)", "O4": "1 S at 1.48 Å, 1 Al at 1.99 Å (S–O–Al 127°) and 1 Ca at 2.75 Å", "O5": "1 H at 0.97 Å, 2 Al at 1.90 Å (Al–O–Al 135°) and 1 Ca at 2.58 Å", "O6": "1 H at 0.97 Å and 2 Al at 1.85 Å (Al–O–Al 137°)"}, "shortest_distances_of_other_pairs_Å": {"Ca–Al": 3.38, "Al–Al": 3.45}, "lowest_mixture_of_other_formulas": [{"formula": "Al(SO4)(OH)·3H2O", "space_group": "P-1", "share_of_atoms": 0.333, "formation_energy_eV_per_atom": -1.547, "structure_is_from": "OQMD"}, {"formula": "Al(SO4)(OH)", "space_group": "C2/c", "share_of_atoms": 0.314, "formation_energy_eV_per_atom": -2.051, "structure_is_from": "the Materials Project"}, {"formula": "AlO(OH)", "space_group": "Pnma", "share_of_atoms": 0.235, "formation_energy_eV_per_atom": -2.55, "structure_is_from": "the Materials Project"}, {"formula": "CaSO4", "space_group": "Cmcm", "share_of_atoms": 0.118, "formation_energy_eV_per_atom": -2.445, "structure_is_from": "the Materials Project"}], "energy_above_that_mixture_meV_per_atom": -15}, "notes_on_the_results": {"notes": ["Through its 12 O, Ca shares faces with 6 Al, and corners with 6 S. Through its 6 O, Al shares a face with 1 Ca, and corners with 4 Al (Al–O–Al 135 to 137°) and 2 S. Through its 4 O, S1 shares corners with 3 Al. Through its 4 O, S2 shares corners with 3 Ca and 3 Al.", "The strongest bonds, judged by their lengths, form layers, and the shortest contact between those is H–O at 1.91 Å. Between atoms other than H it is O–O at 2.84 Å.", "The formation energy is relative to fcc Ca, fcc Al, H₂ molecules, orthorhombic S₈ and O₂ molecules.", "The relaxed crystal is itself among the listed phases, one from the Materials Project, and the Materials Project or the COD lists a sample in its space group.", "No moments survive from a start with parallel spins.", "Whether the band gap is direct is left open, since the calculated cell is nearly 2 copies of a smaller one, whose bands it folds together."]}, "run_times": {"relaxation_and_ground_state": ["The learned potential PET-MAD, first guess at the structure, which DFT may not use (51 atoms): 17 s on 4 vCPUs (Intel Xeon).", "r²SCAN+rVV10 single point (51 atoms, 25 k-points, spin-polarised): 13 s on 16 vCPUs (AMD EPYC).", "r²SCAN+rVV10 relaxation, 2 runs (51 atoms): 16 s (25 k-points, 9 steps) and 16 s (108 k-points, 2 steps) on 16 vCPUs (AMD EPYC).", "r²SCAN+rVV10 single point with band energies, 2 runs (51 atoms, 25 k-points): 11 s (bands at 26 k-points) and 11 s (bands at 8 k-points) on 16 vCPUs (AMD EPYC).", "Together these used 19 vCPU-minutes."]}}